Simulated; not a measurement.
{"formula": "Mn3Fe2Cr(PO4)6", "space_group": "P1", "property": "refractive index and optical absorption", "method": {"name": "r²SCAN+U by independent particles, moved to HSE06's gap, without excitons, local fields, phonons or spin–orbit coupling", "program": "dft", "known_error": "We have no test on magnets, and in our tests on 54 other crystals with direct gaps over 1.2 eV, it missed the refractive index measured below the gap by 3% on average."}, "notes": ["HSE06 can hold up moments and open a false gap in a compound that is really a metal, as many with one d electron or a mixed valence are.", "The onsets share the error of HSE06's gap. In our tests on 44 magnetic insulators of 3d metals, HSE06 missed the measured gap, mostly an edge of absorption, by 0.7 eV on average, and was usually too wide.", "Coordinates of k are in the reciprocal axes of the conventional cell.", "The remaining notes are on the crystal's structure and ground state.", "In our tests on oxides, the gap in r²SCAN with a U missed measured ones by 0.5 eV on average, and was about as often too wide as too narrow.", "r²SCAN+U can choose the wrong magnetic order, or give one to a crystal that really has none.", "With a U, an order of the d orbitals can distort a crystal far more than it really does."], "caution": "Some of these results are doubtful; see the notes after them.", "structure": {"cell": {"a": 8.208, "b": 8.438, "c": 8.467, "alpha": 60.32, "beta": 61.37, "gamma": 89.93}, "sites": [["Mn", "1a", 0, 0, 0], ["Mn", "1a", 0.2277, 0.7914, 0.4145], ["Mn", "1a", 0.506, 0.5053, 0.9862], ["Fe", "1a", 0.3594, 0.6472, 0.7044], ["Fe", "1a", 0.8661, 0.1514, 0.6975], ["Cr", "1a", 0.7184, 0.2861, 0.4235], ["P", "1a", 0.115, 0.6009, 0.2121], ["P", "1a", 0.3209, 0.1155, 0.4805], ["P", "1a", 0.4102, 0.1913, 0.9108], ["P", "1a", 0.6174, 0.69, 0.1967], ["P", "1a", 0.8155, 0.8893, 0.5098], ["P", "1a", 0.9015, 0.3897, 0.9239], ["O", "1a", 0.0522, 0.7621, 0.0907], ["O", "1a", 0.1026, 0.5406, 0.7599], ["O", "1a", 0.1144, 0.1065, 0.6402], ["O", "1a", 0.1772, 0.6323, 0.338], ["O", "1a", 0.2456, 0.156, 0.8847], ["O", "1a", 0.275, 0.5814, 0.0309], ["O", "1a", 0.3089, 0.9152, 0.5183], ["O", "1a", 0.3737, 0.273, 0.2533], ["O", "1a", 0.3861, 0.0378, 0.1175], ["O", "1a", 0.4224, 0.3916, 0.878], ["O", "1a", 0.4592, 0.7106, 0.3756], ["O", "1a", 0.4649, 0.1496, 0.5305], ["O", "1a", 0.5491, 0.653, 0.0756], ["O", "1a", 0.6123, 0.7287, 0.693], ["O", "1a", 0.615, 0.2189, 0.7243], ["O", "1a", 0.69, 0.5364, 0.3072], ["O", "1a", 0.7473, 0.4661, 0.881], ["O", "1a", 0.7807, 0.8898, 0.0098], ["O", "1a", 0.7984, 0.0522, 0.5518], ["O", "1a", 0.8362, 0.948, 0.3013], ["O", "1a", 0.8476, 0.3127, 0.1504], ["O", "1a", 0.912, 0.2268, 0.8801], ["O", "1a", 0.9558, 0.3999, 0.3885], ["O", "1a", 0.9788, 0.8254, 0.5324]], "relaxed_in": "r²SCAN+U (U = 1.7 eV on Mn, 2.5 eV on Fe and 1 eV on Cr)", "starting_structure": "a calculated one from the Materials Project"}, "values": {"refractive_index_at_long_wavelengths": 1.92, "electronic_permittivity": 3.68, "refractive_index_at_589_nm": 2.09, "refractive_index_at_589_nm_by_polarisation": {"at 10° from b": 2.02, "at 61° from c": 2.07, "at 15° from a": 2.16}, "birefringence_at_long_wavelengths": 0.08, "birefringence_at_589_nm": 0.146, "abbe_number": null, "onset_of_direct_absorption_at_1_per_μm_eV": 2.14, "onset_above_band_gap_eV": 0.99, "onset_of_direct_absorption_at_10_per_μm_eV": 2.97, "direct_absorption_at_589_nm_per_μm": 0.65, "efficiency_of_an_ideal_solar_cell_0.5_μm_thick_by_direct_absorption_percent": 8.7}, "ground_state": {"method": "r²SCAN+U", "program": "dft", "energy_above_hull_meV_per_atom": 73, "magnetic_order": "ferrimagnetic", "kind_of_order_is_decided_in_this_method": false}, "notes_on_the_results": {"notes": ["Every transition is moved up by 1.38 eV, which makes the least direct gap 2.00 eV, as in HSE06. The band gap in HSE06 is 1.15 eV, and without a phonon or the flip of a spin nothing is absorbed between the two.", "The transition across r²SCAN+U's least direct gap, at a point near k = (0.03, −0.01, 0.24), is forbidden or nearly so: its Kane energy 2|p|²/m is under 0.01 eV. No transition at that point up to 3.0 eV higher has a mean Kane energy of 1 eV.", "Some polarisation reaches 1 per μm at 2.03 eV, and at 2.38 eV all of them do, a spread of 0.35 eV. The first polarisation lies at 31° from b and the last at 27° from b, 51° apart. In between, the strongest absorption falls back to 0.96 per μm, at 2.31 eV.", "Up to 9 eV, the mean ε₂, smoothed by 0.1 eV, has peaks of 2.0 at 3.5 eV, 1.8 at 4.9 eV and 2.4 at 6.9 eV.", "Light of 589 nm lies above the direct gap, so the index there is the real part of a complex one, which we haven't tested and which can change fast with the wavelength. The mean index rises by 0.1139 from 656 to 486 nm, for an Abbe number of 9.6, which doesn't count, since the crystal absorbs at or near those wavelengths.", "Sunlight (AM1.5G) offers 42.3 mA/cm² above the band gap of 1.15 eV, of which a film 500 nm thick on a mirror, with no reflection at its front, absorbs 11.5 by direct transitions. With only the radiative loss of a perfect absorber with that gap, a film's efficiency would be 8.7%. That is as uncertain as the absorption near the edge.", "The shift exceeds the gap that it corrects, so the strength of the absorption near the edge is uncertain. Where that absorption is strong, the index is uncertain too, even at long wavelengths. In a magnet one shift for all transitions is crude, and those within an ion's own shell, which colour many such crystals, are missing.", "The remaining notes are on the crystal's structure and ground state.", "The crystal's relaxation began in space group R3 with 36 atoms in the primitive cell, and didn't keep that symmetry.", "The magnetic order is undecided, since the lowest states are too close to rank with confidence.", "The gap depends on the order: in r²SCAN+U and on the same k-points, another state, with opposed spins and no net moment, has a gap that is 0.17 eV wider."]}, "run_times": {"this_property": ["HSE06 single point with band energies (36 atoms, 3×3×3 k-mesh, bands at 10 k-points, spin-polarised): 2.0 min on 32 vCPUs (AMD EPYC).", "r²SCAN+U single point with independent-particle optics (36 atoms, 180 k-points, 90-point k-mesh for the optics, 266 bands, k·p interpolation between the k-points, spin-polarised): 6.1 min on 16 vCPUs (AMD EPYC).", "r²SCAN+U single point with independent-particle optics (36 atoms, 180 k-points, 1 k-point for the optics, 75 empty bands, spin-polarised): 9.7 min on 16 vCPUs (AMD EPYC).", "Together these used 5.3 vCPU-hours."]}}